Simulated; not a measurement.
{"formula": "Ti5Pt4Au", "space_group": "P4/mmm", "property": "a calculation that gave no result", "of": {"calculation": "magnetocrystalline anisotropy", "settings": {"functional": "r2SCAN", "self-consistent": false}}, "method": {"name": "magnetocrystalline anisotropy, for the crystal as relaxed in r²SCAN", "program": "dft"}, "notes": ["The remaining notes are on the crystal's structure and ground state.", "r²SCAN can give a metal moments that are too large, or that the real one lacks, and can choose the wrong order."], "caution": "The crystal's structure or ground state is in some doubt; see the notes after the results.", "structure": {"cell": {"a": 2.829, "c": 19.555}, "sites": [["Ti", "1a", 0, 0, 0], ["Ti", "2g", 0, 0, 0.1975], ["Ti", "2g", 0, 0, 0.3941], ["Pt", "2h", 0.5, 0.5, 0.0985], ["Pt", "2h", 0.5, 0.5, 0.2964], ["Au", "1d", 0.5, 0.5, 0.5]], "relaxed_in": "r²SCAN", "starting_structure": "a calculated one from the Alexandria database"}, "ground_state": {"method": "r²SCAN", "program": "dft", "energy_above_hull_meV_per_atom": 27, "magnetic_order": "antiferromagnetic", "kind_of_order_is_decided_in_this_method": false}, "notes_on_the_results": {"notes": ["The anisotropy is not settled, since the spins' response to spin–orbit coupling could not be solved.", "The remaining notes are on the crystal's structure and ground state.", "The magnetic order is undecided, since the lowest states are too close to rank with confidence."]}, "run_times": {"this_calculation": ["r²SCAN single point with force-theorem magnetic anisotropy, stopped by an error (20 atoms, 169 k-points, spin-polarised): 87 s on 16 vCPUs (Intel Xeon)."]}}